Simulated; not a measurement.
{"material": "Al₃Sc(111) on Si-ended V₃Si(111) (A15 structure)", "family": "metal films on silicides and a germanide", "design": {"metal": "Al3Sc(111)", "substrate": "V3Si(111):Si"}, "interface": "Al₃Sc(111) on Si-ended V₃Si(111) (A15 structure)", "metal_structure": "L1₂", "model": "A clean film on a clean face, at 0 K. It is strained to a common cell with at least six of its atoms to a layer, and never to a smaller one or a multiple of that, even where the two lattices match, so it usually meets the face at many different sites. The work of adhesion is the work to part them, or twice the metal's surface energy if that is less. The contact angle follows from it by the Young–Dupré equation.", "method": "r²SCAN+rVV10 with PAW at 450 eV, in the DFT code. The learned potential PET-MAD searched for the face's reconstruction and the film's placing, and DFT relaxed the lowest that it found, with the ceramic's lower half held and the film's outer layers rigid. There is no dipole correction. Each material's crystal and surface energy, and an insulator's band edges, were calculated once beforehand, and aren't among this design's timed runs.", "check_against_measurements": {"summary": "No measurement of wetting was found for these crystals, so the values are unchecked. On insulating oxides and halides, the same method's changes were 0.73 J/m² off, against 0.84 for predicting none.", "properties": {}}, "warnings": ["This face's ending names its highest atoms, or an ionic crystal's highest cation, which needn't make up its whole outer plane.", "The film is perfectly ordered, and none of its elements is let gather at a face. Its contact angle is only formal."], "work_of_adhesion_J_per_m2": 2.82, "work_to_part_J_per_m2": 2.82, "work_to_part_before_sides_relax_J_per_m2": 3.33, "work_to_part_by_PET_MAD_J_per_m2": 2.53, "given_back_as_sides_relax_J_per_m2": {"film": 0.4, "ceramic": 0.11}, "contact_angle_degrees": 28, "metal_surface_energy_J_per_m2": 1.5, "ceramic_surface_energy_mean_of_both_faces_J_per_m2": 2.97, "first_layer_above_highest_ceramic_atom_angstrom": 1.61, "first_layer_to_nearest_ceramic_atom": {"Al–V": {"least_angstrom": 2.55, "mean_angstrom": 2.71, "film_atoms": 12, "film_atoms_near_the_least": 12, "near_means_within_angstrom": 0.35}, "Al–Si": {"least_angstrom": 2.47, "mean_angstrom": 3.03, "film_atoms": 12, "film_atoms_near_the_least": 7, "near_means_within_angstrom": 0.35}, "Sc–V": {"least_angstrom": 2.77, "mean_angstrom": 2.96, "film_atoms": 4, "film_atoms_near_the_least": 3, "near_means_within_angstrom": 0.35}, "Sc–Si": {"least_angstrom": 2.6, "mean_angstrom": 2.89, "film_atoms": 4, "film_atoms_near_the_least": 2, "near_means_within_angstrom": 0.35}}, "in_the_top_angstrom_of_a_cell_of_the_bare_face": "1 Si and 3 V", "area_angstrom2": 113.2, "film_principal_strains": [-0.0089, -0.0089], "angle_as_laid_between_film_shortest_in_plane_bond_and_face_shortest_repeat_degrees": 30.0, "k_mesh": [3, 3, 1], "crystals": ["V₃Si is indexed in Pm-3n, with a = 4.668 Å, as DFT relaxed it. It started from the Crystallography Open Database's entry 2300555, which PET-MAD relaxed first.", "Al₃Sc is indexed in Pm-3m, with a = 4.079 Å, as DFT relaxed it. It started from the Materials Project's entry mp-2121, which PET-MAD relaxed first."], "structure_relaxed_by_PET_MAD": {"cell_angstrom": [[0.0, 11.435, 0.0], [-9.903, -5.718, 0.0], [0.0, 0.0, 29.842]], "elements": ["V", "V", "V", "V", "V", "V", "V", "V", "V", "Si", "Si", "Si", "V", "V", "V", "V", "V", "V", "V", "V", "V", "Si", "Si", "Si", "V", "V", "V", "V", "V", "V", "V", "V", "V", "Si", "Si", "Si", "V", "V", "V", "V", "V", "V", "V", "V", "V", "Si", "Si", "Si", "V", "V", "V", "V", "V", "V", "V", "V", "V", "Si", "Si", "Si", "V", "V", "V", "V", "V", "V", "V", "V", "V", "Si", "Si", "Si", "V", "V", "V", "V", "V", "V", "V", "V", "V", "Si", "Si", "Si", "V", "V", "V", "V", "V", "V", "V", "V", "V", "Si", "Si", "Si", "Al", "Al", "Al", "Al", "Al", "Al", "Al", "Al", "Al", "Al", "Al", "Al", "Sc", "Sc", "Sc", "Sc", "Al", "Al", "Al", "Al", "Al", "Al", "Al", "Al", "Al", "Al", "Al", "Al", "Sc", "Sc", "Sc", "Sc", "Al", "Al", "Al", "Al", "Al", "Al", "Al", "Al", "Al", "Al", "Al", "Al", "Sc", "Sc", "Sc", "Sc", "Al", "Al", "Al", "Al", "Al", "Al", "Al", "Al", "Al", "Al", "Al", "Al", "Sc", "Sc", "Sc", "Sc"], "positions_angstrom": [[-2.715, 3.292, 5.5], [-9.317, 3.292, 5.5], [-6.016, -2.425, 5.5], [-4.793, 1.722, 5.5], [-1.492, 7.439, 5.5], [-8.094, -3.996, 5.5], [-2.391, 0.709, 5.5], [-8.994, 0.709, 5.5], [-5.692, 6.427, 5.5], [-6.601, 0.001, 6.13], [-3.3, 5.719, 6.13], [-9.902, -5.716, 6.13], [-0.932, 2.421, 6.718], [-7.534, 2.421, 6.718], [-4.233, 8.139, 6.718], [-8.232, -2.017, 6.717], [-4.931, 3.701, 6.717], [-1.63, 9.419, 6.717], [-0.738, 5.315, 6.718], [-7.341, 5.315, 6.718], [-4.04, -0.403, 6.718], [-3.301, 1.906, 7.518], [-9.903, 1.906, 7.518], [-6.602, -3.811, 7.518], [-5.765, 1.464, 8.037], [-2.464, 7.182, 8.037], [-9.066, -4.253, 8.037], [-1.686, -0.007, 8.036], [-8.288, -0.007, 8.036], [-4.987, 5.711, 8.036], [-2.452, 4.262, 8.037], [-9.054, 4.262, 8.037], [-5.753, -1.455, 8.037], [-9.903, -1.906, 8.747], [-6.602, 3.812, 8.747], [-3.301, -1.906, 8.747], [-4.146, 0.447, 9.412], [-0.845, 6.164, 9.412], [-7.447, 6.164, 9.412], [-1.615, 1.904, 9.413], [-8.218, 1.904, 9.413], [-4.916, 7.621, 9.413], [-4.142, 3.367, 9.413], [-0.841, 9.084, 9.413], [-7.443, -2.351, 9.413], [-6.602, 0.0, 10.086], [-3.301, 5.718, 10.086], [0.0, 0.0, 10.086], [-9.077, -0.461, 10.75], [-5.787, 5.253, 10.778], [-2.477, -0.471, 10.757], [-1.658, 3.803, 10.752], [-8.243, 3.822, 10.78], [-4.967, -1.92, 10.756], [-9.059, -3.343, 10.758], [-5.774, 2.391, 10.768], [-2.466, 8.094, 10.754], [-3.307, 1.904, 11.438], [0.001, 7.638, 11.446], [-6.603, 7.62, 11.477], [-4.132, 4.261, 12.103], [-0.837, 9.979, 12.101], [-7.429, -1.453, 12.095], [-4.923, 0.002, 12.085], [-1.625, 5.72, 12.08], [-8.229, 5.745, 12.138], [-0.854, 1.45, 12.095], [-7.432, 1.483, 12.083], [-4.146, 7.139, 12.106], [-0.007, 3.798, 12.771], [-6.593, 3.853, 12.855], [-3.299, 9.513, 12.776], [-2.417, 3.297, 13.472], [-8.981, 3.362, 13.46], [-5.736, -2.379, 13.492], [-4.976, 1.959, 13.466], [-1.677, 7.671, 13.466], [-8.262, -3.743, 13.545], [-2.535, 0.409, 13.421], [-9.108, 0.422, 13.405], [-5.796, 6.187, 13.583], [-6.581, 0.035, 13.962], [-3.266, 5.681, 13.99], [-0.05, 11.433, 13.945], [-0.708, 2.363, 14.833], [-7.302, 2.318, 14.873], [-3.967, 7.964, 14.683], [-8.263, -1.664, 14.7], [-4.863, 3.917, 14.768], [-1.754, 9.654, 14.914], [-0.896, 5.138, 14.811], [-7.58, 5.278, 14.922], [-4.274, -0.652, 14.786], [-3.282, 1.837, 15.291], [0.056, 7.639, 15.15], [-6.562, -3.713, 15.474], [-9.781, 5.923, 16.407], [-4.112, 8.96, 17.02], [-8.94, 0.161, 16.708], [-4.075, 3.164, 17.316], [-7.388, 6.286, 17.507], [-1.752, 10.166, 17.468], [-6.686, 1.487, 17.387], [-1.712, 4.45, 17.166], [-6.452, 3.973, 16.843], [-1.923, 7.393, 16.578], [-6.426, -1.162, 16.541], [-1.693, 1.785, 17.328], [-8.978, -2.723, 17.175], [-4.116, 0.306, 17.428], [-9.098, 3.22, 17.304], [-4.438, 6.008, 16.951], [-0.819, 3.152, 19.567], [-5.809, 0.216, 19.656], [-0.824, 8.833, 19.645], [-5.739, 5.948, 19.632], [-8.241, -1.148, 19.523], [-3.286, 1.734, 19.66], [-8.237, 4.553, 19.671], [-3.314, 7.411, 19.446], [-8.3, -3.977, 19.694], [-3.337, -1.203, 19.658], [-8.278, 1.695, 19.615], [-3.304, 4.59, 19.535], [-0.816, 6.011, 19.518], [-5.792, 3.079, 19.648], [-0.827, 0.256, 19.627], [-5.814, -2.64, 19.505], [-7.443, -2.611, 21.987], [-2.491, 0.248, 21.987], [-7.443, 3.107, 21.987], [-2.491, 5.966, 21.987], [-9.918, -4.04, 21.987], [-4.967, -1.182, 21.987], [-9.918, 1.677, 21.987], [-4.967, 4.536, 21.987], [-9.918, -1.182, 21.987], [-4.967, 1.677, 21.987], [-9.918, 4.536, 21.987], [-4.967, 7.395, 21.987], [-7.443, 5.966, 21.987], [-2.491, 8.824, 21.987], [-7.443, 0.248, 21.987], [-2.491, 3.107, 21.987], [-9.093, 5.966, 24.342], [-4.142, 8.824, 24.342], [-9.093, 0.248, 24.342], [-4.142, 3.107, 24.342], [-6.617, 7.395, 24.342], [-1.666, 10.254, 24.342], [-6.617, 1.677, 24.342], [-1.666, 4.536, 24.342], [-6.617, 4.536, 24.342], [-1.666, 7.395, 24.342], [-6.617, -1.182, 24.342], [-1.666, 1.677, 24.342], [-9.093, -2.611, 24.342], [-4.142, 0.248, 24.342], [-9.093, 3.107, 24.342], [-4.142, 5.966, 24.342]]}, "structure_relaxed_by_DFT": {"cell_angstrom": [[0.0, 11.435, 0.0], [-9.903, -5.718, 0.0], [0.0, 0.0, 29.842]], "elements": ["V", "V", "V", "V", "V", "V", "V", "V", "V", "Si", "Si", "Si", "V", "V", "V", "V", "V", "V", "V", "V", "V", "Si", "Si", "Si", "V", "V", "V", "V", "V", "V", "V", "V", "V", "Si", "Si", "Si", "V", "V", "V", "V", "V", "V", "V", "V", "V", "Si", "Si", "Si", "V", "V", "V", "V", "V", "V", "V", "V", "V", "Si", "Si", "Si", "V", "V", "V", "V", "V", "V", "V", "V", "V", "Si", "Si", "Si", "V", "V", "V", "V", "V", "V", "V", "V", "V", "Si", "Si", "Si", "V", "V", "V", "V", "V", "V", "V", "V", "V", "Si", "Si", "Si", "Al", "Al", "Al", "Al", "Al", "Al", "Al", "Al", "Al", "Al", "Al", "Al", "Sc", "Sc", "Sc", "Sc", "Al", "Al", "Al", "Al", "Al", "Al", "Al", "Al", "Al", "Al", "Al", "Al", "Sc", "Sc", "Sc", "Sc", "Al", "Al", "Al", "Al", "Al", "Al", "Al", "Al", "Al", "Al", "Al", "Al", "Sc", "Sc", "Sc", "Sc", "Al", "Al", "Al", "Al", "Al", "Al", "Al", "Al", "Al", "Al", "Al", "Al", "Sc", "Sc", "Sc", "Sc"], "positions_angstrom": [[-2.715, 3.292, 5.5], [-9.317, 3.292, 5.5], [-6.016, -2.425, 5.5], [-4.793, 1.722, 5.5], [-1.492, 7.439, 5.5], [-8.094, -3.996, 5.5], [-2.391, 0.709, 5.5], [-8.994, 0.709, 5.5], [-5.692, 6.427, 5.5], [-6.601, 0.001, 6.13], [-3.3, 5.719, 6.13], [-9.902, -5.716, 6.13], [-0.932, 2.421, 6.718], [-7.534, 2.421, 6.718], [-4.233, 8.139, 6.718], [-8.232, -2.017, 6.717], [-4.931, 3.701, 6.717], [-1.63, 9.419, 6.717], [-0.738, 5.315, 6.718], [-7.341, 5.315, 6.718], [-4.04, -0.403, 6.718], [-3.301, 1.906, 7.518], [-9.903, 1.906, 7.518], [-6.602, -3.811, 7.518], [-5.765, 1.464, 8.037], [-2.464, 7.182, 8.037], [-9.066, -4.253, 8.037], [-1.686, -0.007, 8.036], [-8.288, -0.007, 8.036], [-4.987, 5.711, 8.036], [-2.452, 4.262, 8.037], [-9.054, 4.262, 8.037], [-5.753, -1.455, 8.037], [-9.903, -1.906, 8.747], [-6.602, 3.812, 8.747], [-3.301, -1.906, 8.747], [-4.146, 0.447, 9.412], [-0.845, 6.164, 9.412], [-7.447, 6.164, 9.412], [-1.615, 1.904, 9.413], [-8.218, 1.904, 9.413], [-4.916, 7.621, 9.413], [-4.142, 3.367, 9.413], [-0.841, 9.084, 9.413], [-7.443, -2.351, 9.413], [-6.602, 0.0, 10.086], [-3.301, 5.718, 10.086], [0.0, 0.0, 10.086], [-9.057, -0.448, 10.751], [-5.761, 5.264, 10.776], [-2.459, -0.459, 10.764], [-1.68, 3.812, 10.752], [-8.264, 3.823, 10.788], [-4.981, -1.915, 10.762], [-9.05, -3.371, 10.758], [-5.768, 2.361, 10.765], [-2.455, 8.07, 10.76], [-3.3, 1.9, 11.41], [0.006, 7.628, 11.422], [-6.593, 7.614, 11.446], [-4.14, 4.243, 12.092], [-0.835, 9.96, 12.083], [-7.437, -1.468, 12.075], [-4.902, -0.01, 12.062], [-1.617, 5.711, 12.069], [-8.199, 5.735, 12.118], [-0.85, 1.465, 12.075], [-7.431, 1.485, 12.073], [-4.142, 7.147, 12.103], [0.008, 3.801, 12.7], [-6.583, 3.838, 12.811], [-3.296, 9.505, 12.722], [-2.393, 3.305, 13.434], [-8.973, 3.35, 13.466], [-5.727, -2.372, 13.474], [-4.978, 1.932, 13.44], [-1.679, 7.671, 13.45], [-8.276, -3.746, 13.519], [-2.521, 0.387, 13.417], [-9.098, 0.408, 13.397], [-5.782, 6.163, 13.569], [-6.574, 0.012, 13.911], [-3.269, 5.667, 13.973], [-0.035, 11.436, 13.888], [-0.689, 2.383, 14.758], [-7.253, 2.281, 14.843], [-3.967, 7.965, 14.642], [-8.301, -1.633, 14.675], [-4.877, 3.894, 14.745], [-1.707, 9.647, 14.815], [-0.884, 5.094, 14.773], [-7.58, 5.245, 14.872], [-4.26, -0.654, 14.722], [-3.264, 1.859, 15.258], [0.054, 7.615, 15.142], [-6.551, -3.718, 15.435], [-9.783, 5.927, 16.363], [-4.145, 8.987, 16.974], [-9.0, 0.154, 16.744], [-4.098, 3.192, 17.296], [-7.38, 6.327, 17.455], [-1.809, 10.221, 17.388], [-6.764, 1.518, 17.418], [-1.742, 4.468, 17.136], [-6.477, 3.986, 16.826], [-1.916, 7.421, 16.614], [-6.463, -1.133, 16.525], [-1.711, 1.796, 17.278], [-8.995, -2.706, 17.133], [-4.193, 0.353, 17.366], [-9.141, 3.228, 17.257], [-4.459, 6.031, 16.914], [-0.861, 3.179, 19.547], [-5.838, 0.247, 19.646], [-0.876, 8.862, 19.603], [-5.775, 5.974, 19.613], [-8.28, -1.132, 19.514], [-3.328, 1.749, 19.641], [-8.279, 4.577, 19.649], [-3.348, 7.439, 19.433], [-8.327, -3.963, 19.664], [-3.368, -1.174, 19.619], [-8.323, 1.727, 19.623], [-3.331, 4.611, 19.524], [-0.848, 6.038, 19.458], [-5.825, 3.112, 19.609], [-0.856, 0.291, 19.55], [-5.848, -2.615, 19.42], [-7.471, -2.586, 21.96], [-2.52, 0.272, 21.96], [-7.471, 3.131, 21.96], [-2.52, 5.99, 21.96], [-9.947, -4.016, 21.96], [-4.996, -1.157, 21.96], [-9.947, 1.702, 21.96], [-4.996, 4.561, 21.96], [-9.947, -1.157, 21.96], [-4.996, 1.702, 21.96], [-9.947, 4.561, 21.96], [-4.996, 7.419, 21.96], [-7.471, 5.99, 21.96], [-2.52, 8.849, 21.96], [-7.471, 0.272, 21.96], [-2.52, 3.131, 21.96], [-9.122, 5.99, 24.315], [-4.17, 8.849, 24.315], [-9.122, 0.272, 24.315], [-4.17, 3.131, 24.315], [-6.646, 7.419, 24.315], [-1.694, 10.278, 24.315], [-6.646, 1.702, 24.315], [-1.694, 4.561, 24.315], [-6.646, 4.561, 24.315], [-1.694, 7.419, 24.315], [-6.646, -1.157, 24.315], [-1.694, 1.702, 24.315], [-9.122, -2.586, 24.315], [-4.17, 0.272, 24.315], [-9.122, 3.131, 24.315], [-4.17, 5.99, 24.315]]}, "run_times": ["search of a film's placings with PET-MAD (160 atoms): 177 s on 16 vCPUs (AMD EPYC).", "r²SCAN+rVV10 relaxation of a slab, 5 runs (64 to 160 atoms): 44 to 1,301 s each on 16 vCPUs (AMD EPYC, Intel Xeon)."]}